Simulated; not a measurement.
{"formula": "TaNbNiPt", "space_group": "P4mm", "property": "optical response and colour of a metal", "method": {"name": "r²SCAN", "program": "dft", "known_error": "In our tests on 21 metals, its reflectance near 633 nm missed the measured one by 4 percentage points in the median, but by 19 to 28 in copper, TiN and AuAl₂, and in an earlier test by 38 in VN."}, "notes": ["The spectrum is that of independent particles, without local fields or spin–orbit coupling. The free electrons' damping isn't calculated, but taken as 0.1 eV. The transitions between bands are smeared by 0.1 eV, and their lifetimes, which would smooth peaks and dips, are left out.", "A reflectance is a flat surface's at normal incidence, and the colour is that of its mirror reflection in daylight. They and ε are means over polarisations. The film is free-standing and has that mean ε, and the sunlight is AM1.5G. The sphere is far smaller than the wavelength, and a value for a range is a mean over photon energy.", "The lowest plasmon is taken as the first energy at which ε₁ rises through zero with an ε₂ under 2, or under 5 if that zero is sharp. The strongest peak of energy loss can lie far higher. Over 8 eV ε₁ often grazes zero, so the plasmon can be many eV wide, and another zero could have counted. Its energy hasn't been tested against measurement."], "values": {"unscreened_plasma_energy_of_free_electrons_eV": 4.75, "least_unscreened_plasma_energy_over_polarisations_eV": 3.88, "polarisation_of_plasmon_and_onset": "across c", "lowest_plasmon_eV": 15.98, "interband_onset_eV": null, "reflectance_percent": {"450 nm": 57, "550 nm": 57, "633 nm": 56, "650 nm": 56}, "permittivity_at_633_nm": {"ε1": 7.2, "ε2": 27}, "interband_ε2": {"0.5 eV": 24, "0.75 eV": 39, "1 eV": 41, "1.25 eV": 28, "1.5 eV": 26, "2 eV": 27, "3 eV": 21, "5 eV": 13}, "colour_CIELAB": {"L*": 80, "a*": -2, "b*": 0, "C*": 2}, "sunlight_absorbed_by_an_opaque_piece_percent": 41, "daylight_through_a_10_nm_film_percent": 15, "width_of_hyperbolic_range_eV": 0.0, "absorption_of_a_small_sphere_in_water_um2_per_um3": {"400 to 700 nm": 9.8, "700 to 1350 nm": 4.2}, "mean_interband_ε2_from_800_to_2500_nm": 33}, "structure": {"cell": {"a": 3.244, "c": 5.922}, "sites": [["Ta", "1a", 0, 0, 0], ["Nb", "1b", 0.5, 0.5, 0.3037], ["Ni", "1a", 0, 0, 0.5098], ["Pt", "1b", 0.5, 0.5, 0.7634]], "relaxed_in": "r²SCAN", "starting_structure": "a calculated one from the Alexandria database"}, "ground_state": {"method": "r²SCAN", "program": "dft", "energy_above_hull_meV_per_atom": 82, "magnetic_order": "none"}, "notes_on_the_results": {"notes": ["The free electrons' plasma energy is 4.75 eV (5.1 across c and 3.9 along c). The plasmon is given for light polarised across c, where the crystal conducts best. That polarisation's ε₁ first rises through zero at 0.74 eV, but with an ε₂ of 41 that is too damped to count as a plasmon. The lowest zero that is sharp, or has little loss, is the plasmon at 15.98 eV.", "Up to 8 eV, the mean ε₂ of the transitions between bands has a local peak of 43 at 0.9 eV. For light polarised across c, the ε₂ of the transitions between bands is already over 1 at 0.3 eV, the lowest energy that is looked at, so no onset is given. A clear window, in which it stays under 1 just above the plasmon, is looked for only where the plasmon lies under 5 eV.", "At 633 nm, by axis, ε is 1.8 + 31i across c and 18 + 19i along c. Depending on the polarisation, it reflects 59% across c and 49% along c, a contrast of 11 points by the unrounded values.", "The absorption of a small sphere of it in water has no strong, clear peak between 0.5 and 5 eV, but rises to 39 μm² per μm³ by 5 eV. The sphere's plasmon needs ε₁ near −3.5 and a small ε₂.", "From 2.27 eV to 3.18 eV, ε₁ is negative for one polarisation and positive for another, and that is the widest of several such stretches. But to count as hyperbolic it has to be larger in size than ε₂ in both, and no such range is 0.05 eV wide. Within that stretch it comes nearest at 2.60 eV, where ε is −8.2 + 22i across c and 15 + 28i along c."]}, "run_times": {"this_property": ["r²SCAN single point with independent-particle optics (4 atoms, 968 k-points, 484-point k-mesh for the optics, 72 bands, k·p interpolation between the k-points): 39 s on 4 vCPUs (AMD EPYC)."]}}